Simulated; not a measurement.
{"material": "amorphous SiO₂/largely crystalline HfO₂ with an oxide layer of 50% Be and 50% Nb", "family": "dipole layers between amorphous silica and largely crystalline hafnia", "design": {"dopant": "Nb", "codopant": "Be", "share": 50}, "added_cations_1e14_per_cm2": {"Be": 3.63, "Nb": 3.63}, "method": "Learned potentials made this structure. NEP89 quenched the two films, and PET-MAD relaxed them, and then, with every mass set to 25 u, melted the middle of the stack at 5000 K, held it at 3200 K for 4.5 ps, cooled it to 1400 K in 9 ps and then to 100 K, and relaxed it. r²SCAN at 500 eV (PAW, Γ point, dipole correction) then relaxed it for up to 12 steps, towards 0.12 eV/Å. Atoms tagged 0 stayed where the potentials put them, and those tagged 2 moved as one body. The undoped stacks' and crystalline oxides' values were calculated beforehand in the DFT code, with the same PAW files. A threshold shift is the vacuum step of a blank, which is the same stack with a layer of HfO₂, less this stack's.", "check_against_measurements": "This method missed its check: for six elements, differences between mean shifts were 0.32 V off, where 0.25 was allowed and predicting no change gives 0.44. That supports a large change's direction, and not its size. The other quantities are unchecked. No measured shift was compared for Be. No measured shift was compared for Nb.", "limits": "There is no silicon channel, gate metal or fixed charge, and the layer was put at the interface by hand. The potentials have no explicit long-range electrostatics. PET-MAD's energies favour large dipoles more than r²SCAN's do, so it probably exaggerates differences between layers. The slab's free faces can set its gap. The melt's height is fixed by an assumed volume for each oxide, which the added thickness mostly repeats.", "note": "This is one small glass. Its step scatters from glass to glass by 0.6 to 1.2 V, depending on the layer, so only the mean of many is a prediction. A state's shares are as the DFT code divides it among the atoms, and another division would give other shares.", "zero_of_the_shifts": "The blank only adds HfO₂ to HfO₂, which should shift nothing, yet its vacuum step lies 0.26 ± 0.05 V from that of the stack with no layer, for an unknown cause. So the zero of these shifts is unsure by about that much, and those from the blank were mostly more negative than the measured ones. This layer's mean shift is negative from the blank and positive from the stack with no layer, so the calculation doesn't show which way it moves a threshold.", "threshold_shift_of_all_cells_V": {"mean": -0.103, "standard_error": 0.074, "cells": 126, "mean_from_the_stack_with_no_layer": 0.166}, "r2SCAN": {"vacuum_step_hafnia_less_silica_eV": -0.446, "slab_gap_eV": 3.75, "highest_filled_state_shares": {"Si": 0.0, "O": 0.96, "Hf": 0.04, "Be": 0.0, "Nb": 0.0}, "lowest_empty_state_shares": {"Si": 0.01, "O": 0.34, "Hf": 0.08, "Be": 0.0, "Nb": 0.56}, "threshold_shift_V": -1.338, "largest_force_left_eV_per_angstrom": 0.113, "dopants": {"Be": {"effective_coordination_number": 3.19, "oxygen_bond_angstrom": 1.596, "share_of_its_oxygens_on_Si": 0.25, "share_of_its_oxygens_on_Hf": 0.67}, "Nb": {"effective_coordination_number": 4.48, "oxygen_bond_angstrom": 1.894, "share_of_its_oxygens_on_Si": 0.26, "share_of_its_oxygens_on_Hf": 0.68}}, "Si_O_Si_bridges": 42, "oxygens_on_one_Si": 12, "O_O_bonds": 0}, "structure_from_the_learned_potentials": {"cell_angstrom": [10.5, 10.5, 29.0], "elements": "Si Si Si O O Si O Si O O O O O Si O Si O Si O O O Si O O Si O O O O O Si Si Si O Si Si O Si O O O O Si O Si O O O O O Si Si O O O Si Si O O O Si O O Si O O O O O O O O O O Hf O Hf Hf Hf O O Hf O O O O O O Hf Hf O Hf Hf O O Hf Hf O O Hf Hf Hf O O O Hf O Hf O Hf Hf O O O O O Hf O O Hf O O O O O O O O O O Hf O O O O O Hf O O Hf O O O Hf O Be O O O O Nb O O Be O Nb Nb O O O Be Be O O Nb O", "tags": "0111111110000101010111011111001000110011111001111100000000010000100101112111222211211221122121221212212121112212111211221111212112112221212222211111111111111111111111", "positions_angstrom": [[6.223, 4.49, 6.65], [6.099, 4.552, 9.71], [8.237, 2.592, 10.782], [7.34, 0.732, 15.825], [8.765, 8.962, 14.312], [1.369, 5.65, 10.756], [1.009, 4.958, 9.356], [9.475, 7.045, 11.535], [0.89, 3.032, 13.179], [4.187, 0.811, 6.0], [7.568, 8.087, 6.101], [6.368, 3.982, 8.178], [7.666, 4.291, 5.902], [3.439, 0.086, 11.747], [9.73, 7.758, 7.583], [3.989, 4.661, 11.721], [4.166, 2.169, 8.194], [0.32, 1.246, 16.369], [9.373, 4.705, 7.837], [8.573, 2.578, 12.356], [4.49, 3.432, 12.627], [4.038, 2.202, 13.547], [4.89, 8.663, 6.455], [8.5, 6.975, 12.782], [8.384, 7.288, 14.379], [6.395, 6.079, 10.218], [8.624, 7.163, 10.184], [10.419, 8.448, 11.592], [3.679, 10.112, 8.293], [10.27, 10.38, 7.31], [7.26, 10.28, 9.585], [9.988, 9.17, 8.324], [6.169, 7.696, 6.91], [6.127, 0.39, 8.475], [7.047, 7.538, 9.959], [4.951, 10.046, 14.1], [9.416, 6.224, 5.553], [9.2, 7.764, 6.048], [9.543, 3.174, 10.005], [8.522, 4.27, 16.332], [4.217, 9.552, 12.724], [10.477, 5.798, 11.572], [1.284, 8.646, 10.517], [8.571, 9.499, 9.001], [10.389, 3.931, 8.849], [6.755, 9.05, 10.615], [7.834, 1.074, 10.367], [6.989, 3.569, 10.607], [1.938, 7.167, 10.529], [9.679, 1.655, 15.227], [9.216, 4.729, 6.206], [3.746, 9.859, 6.673], [6.428, 7.874, 8.534], [5.076, 3.48, 6.045], [2.205, 9.547, 6.133], [0.645, 10.102, 5.977], [0.906, 2.618, 6.307], [0.977, 9.071, 8.944], [0.717, 1.18, 5.505], [4.562, 4.44, 10.219], [3.995, 2.358, 6.574], [5.842, 6.102, 6.612], [2.51, 2.918, 6.182], [4.596, 0.791, 8.956], [4.37, 0.723, 10.552], [0.59, 2.769, 7.927], [10.373, 3.712, 5.631], [2.183, 9.8, 11.126], [10.183, 8.895, 5.282], [6.3, 9.265, 14.362], [3.687, 2.649, 15.036], [4.338, 5.972, 12.633], [9.813, 4.632, 21.896], [7.537, 8.561, 19.373], [5.083, 1.489, 16.375], [4.507, 5.995, 20.063], [1.064, 0.497, 22.189], [6.313, 8.406, 23.286], [2.809, 3.159, 23.288], [6.313, 9.879, 21.897], [4.716, 0.707, 20.123], [9.742, 1.527, 19.596], [6.312, 1.907, 21.703], [1.153, 0.635, 20.052], [6.009, 4.662, 18.549], [4.561, 1.862, 23.661], [1.062, 1.867, 23.661], [1.156, 8.349, 19.936], [6.422, 2.865, 19.749], [9.812, 3.161, 23.288], [2.814, 9.882, 21.903], [9.442, 7.883, 19.735], [6.309, 3.158, 23.288], [2.97, 1.322, 12.677], [1.062, 7.115, 23.662], [9.816, 8.41, 23.29], [7.999, 2.354, 16.86], [2.813, 1.91, 21.703], [9.686, 6.681, 15.193], [4.562, 0.496, 22.188], [4.56, 5.744, 22.182], [6.167, 10.104, 19.272], [6.316, 7.156, 21.699], [4.902, 8.459, 19.249], [8.058, 1.863, 23.659], [6.532, 5.243, 16.479], [3.761, 2.47, 17.557], [2.936, 1.891, 19.486], [8.063, 7.113, 23.655], [1.062, 5.749, 22.185], [4.315, 8.584, 17.042], [1.058, 4.31, 23.715], [7.891, 0.713, 20.116], [5.301, 1.175, 13.839], [4.088, 10.242, 15.476], [4.561, 4.304, 23.709], [2.611, 3.878, 16.48], [1.174, 5.693, 20.011], [9.818, 1.912, 21.705], [2.813, 8.408, 23.288], [2.152, 5.255, 14.893], [6.278, 3.17, 16.065], [9.833, 1.644, 17.6], [6.379, 1.697, 18.151], [8.061, 4.305, 23.711], [8.147, 6.198, 20.141], [9.815, 9.882, 21.901], [0.673, 4.778, 17.357], [2.992, 5.01, 18.29], [6.312, 4.629, 21.896], [2.67, 6.909, 19.545], [4.544, 5.052, 15.775], [4.564, 7.111, 23.655], [2.811, 7.159, 21.701], [9.823, 7.161, 21.702], [5.55, 10.115, 17.394], [8.061, 5.744, 22.184], [9.86, 9.894, 18.966], [2.809, 4.632, 21.9], [8.062, 0.494, 22.188], [4.564, 9.552, 23.713], [8.061, 9.554, 23.714], [1.065, 9.558, 23.718], [6.357, 6.824, 19.253], [2.388, 4.729, 11.55], [7.497, 9.974, 14.959], [0.734, 10.213, 16.593], [5.51, 6.985, 17.297], [7.906, 6.296, 17.616], [10.416, 0.214, 12.881], [9.658, 5.834, 16.897], [8.363, 3.049, 19.057], [4.423, 3.313, 19.937], [4.39, 4.652, 19.1], [3.77, 7.734, 15.185], [3.72, 6.077, 14.482], [1.259, 9.63, 18.472], [7.087, 6.541, 14.94], [2.508, 8.064, 17.83], [1.436, 2.339, 16.198], [1.342, 4.532, 18.904], [9.773, 9.427, 13.178], [1.272, 3.015, 19.277], [10.196, 7.269, 18.022], [10.058, 1.979, 13.374], [2.809, 0.141, 18.317]]}, "structure_after_r2SCAN": {"cell_angstrom": [10.5, 10.5, 29.0], "elements": "Si Si Si O O Si O Si O O O O O Si O Si O Si O O O Si O O Si O O O O O Si Si Si O Si Si O Si O O O O Si O Si O O O O O Si Si O O O Si Si O O O Si O O Si O O O O O O O O O O Hf O Hf Hf Hf O O Hf O O O O O O Hf Hf O Hf Hf O O Hf Hf O O Hf Hf Hf O O O Hf O Hf O Hf Hf O O O O O Hf O O Hf O O O O O O O O O O Hf O O O O O Hf O O Hf O O O Hf O Be O O O O Nb O O Be O Nb Nb O O O Be Be O O Nb O", "tags": "0111111110000101010111011111001000110011111001111100000000010000100101112111222211211221122121221212212121112212111211221111212112112221212222211111111111111111111111", "positions_angstrom": [[6.223, 4.49, 6.65], [6.165, 4.561, 9.702], [8.254, 2.595, 10.822], [7.949, 0.866, 15.522], [9.32, 9.007, 14.229], [1.48, 5.658, 10.679], [1.096, 4.878, 9.33], [9.604, 7.062, 11.489], [1.029, 3.0, 12.647], [4.187, 0.811, 6.0], [7.568, 8.087, 6.101], [6.368, 3.982, 8.178], [7.666, 4.291, 5.902], [3.624, 0.026, 11.806], [9.73, 7.758, 7.583], [4.121, 4.711, 11.67], [4.166, 2.169, 8.194], [1.077, 1.367, 16.256], [9.373, 4.705, 7.837], [8.64, 2.58, 12.385], [4.536, 3.393, 12.462], [4.416, 2.149, 13.452], [4.89, 8.663, 6.455], [8.734, 6.999, 12.794], [8.911, 7.36, 14.376], [6.574, 6.062, 10.191], [8.716, 7.256, 10.178], [10.592, 8.446, 11.584], [3.679, 10.112, 8.293], [10.27, 10.38, 7.31], [7.268, 10.301, 9.593], [9.988, 9.17, 8.324], [6.169, 7.696, 6.91], [6.127, 0.39, 8.475], [7.115, 7.564, 9.943], [5.502, 10.107, 13.853], [9.416, 6.224, 5.553], [9.2, 7.764, 6.048], [9.526, 3.201, 9.999], [9.244, 4.333, 16.256], [4.532, 9.492, 12.669], [10.577, 5.805, 11.466], [1.42, 8.653, 10.473], [8.571, 9.499, 9.001], [10.389, 3.931, 8.849], [6.774, 9.057, 10.604], [7.862, 1.084, 10.368], [6.98, 3.539, 10.627], [2.025, 7.165, 10.368], [10.398, 1.694, 15.127], [9.216, 4.729, 6.206], [3.746, 9.859, 6.673], [6.428, 7.874, 8.534], [5.076, 3.48, 6.045], [2.205, 9.547, 6.133], [0.645, 10.102, 5.977], [0.906, 2.618, 6.307], [0.977, 9.071, 8.944], [0.717, 1.18, 5.505], [4.609, 4.54, 10.134], [3.995, 2.358, 6.574], [5.842, 6.102, 6.612], [2.51, 2.918, 6.182], [4.596, 0.791, 8.956], [4.409, 0.744, 10.551], [0.59, 2.769, 7.927], [10.373, 3.712, 5.631], [2.377, 9.711, 11.166], [10.183, 8.895, 5.282], [6.904, 9.388, 13.989], [4.426, 2.642, 14.974], [4.723, 5.951, 12.539], [10.657, 4.762, 21.819], [8.373, 8.671, 19.25], [5.829, 1.54, 16.291], [5.346, 6.106, 19.994], [1.908, 0.627, 22.112], [7.157, 8.535, 23.209], [3.653, 3.289, 23.211], [7.157, 10.009, 21.82], [5.629, 0.896, 20.019], [10.515, 1.656, 19.504], [7.156, 2.037, 21.626], [1.975, 0.773, 19.96], [6.799, 4.725, 18.489], [5.405, 1.992, 23.584], [1.907, 1.997, 23.584], [1.973, 8.471, 19.848], [7.192, 2.87, 19.659], [10.657, 3.291, 23.211], [3.658, 10.012, 21.825], [10.289, 8.007, 19.657], [7.154, 3.288, 23.211], [3.199, 1.199, 12.851], [1.907, 7.245, 23.585], [10.66, 8.54, 23.213], [8.754, 2.399, 16.684], [3.657, 2.039, 21.626], [10.264, 6.734, 15.076], [5.406, 0.625, 22.111], [5.404, 5.874, 22.104], [6.994, 10.184, 19.142], [7.16, 7.286, 21.622], [5.715, 8.589, 19.2], [8.903, 1.992, 23.582], [7.222, 5.271, 16.481], [4.556, 2.583, 17.496], [3.758, 2.02, 19.42], [8.908, 7.242, 23.578], [1.906, 5.878, 22.108], [5.101, 8.649, 16.944], [1.903, 4.439, 23.638], [8.696, 0.82, 20.029], [5.736, 1.181, 13.35], [4.857, 10.343, 15.342], [5.405, 4.433, 23.632], [3.371, 3.969, 16.474], [1.99, 5.839, 19.942], [10.663, 2.041, 21.627], [3.658, 8.538, 23.211], [2.835, 5.326, 14.885], [7.005, 3.233, 15.989], [10.586, 1.75, 17.497], [7.215, 1.724, 18.009], [8.905, 4.435, 23.633], [8.997, 6.334, 20.056], [10.659, 10.012, 21.824], [1.418, 4.915, 17.314], [3.796, 5.155, 18.234], [7.156, 4.759, 21.819], [3.511, 7.035, 19.472], [5.248, 5.078, 15.704], [5.408, 7.24, 23.578], [3.656, 7.289, 21.624], [10.667, 7.291, 21.625], [6.389, 10.137, 17.242], [8.906, 5.874, 22.106], [10.694, 10.022, 18.893], [3.654, 4.761, 21.822], [8.906, 0.624, 22.111], [5.409, 9.682, 23.636], [8.905, 9.684, 23.637], [1.909, 9.687, 23.641], [7.193, 6.934, 19.206], [2.534, 4.911, 11.583], [8.059, 10.062, 14.705], [1.573, 10.368, 16.535], [6.208, 7.024, 17.299], [8.65, 6.37, 17.548], [10.545, 0.295, 12.564], [10.38, 5.93, 16.818], [9.135, 3.145, 19.009], [5.224, 3.44, 19.881], [5.204, 4.771, 19.05], [4.492, 7.797, 15.136], [4.392, 6.13, 14.446], [2.095, 9.78, 18.41], [7.626, 6.684, 15.023], [3.307, 8.191, 17.769], [2.141, 2.504, 16.058], [2.143, 4.693, 18.83], [10.133, 9.428, 12.938], [2.134, 3.161, 19.135], [10.941, 7.376, 17.909], [10.27, 2.004, 13.207], [3.683, 0.25, 18.266]]}, "run_times": ["melt and quench of 2 cells with the learned potential PET-MAD, 64 runs (166 atoms): 3,505 to 8,430 s each on 4 vCPUs (AMD EPYC).", "r²SCAN relaxation, 128 runs (166 atoms): 115 to 928 s each on 16 vCPUs (AMD EPYC, Intel Xeon).", "HSE06 single point, 4 runs (166 atoms): 408 to 660 s each on 16 vCPUs (AMD EPYC, Intel Xeon)."]}